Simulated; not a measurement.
{"formula": "ZrPdSn", "space_group": "F-43m", "property": "Seebeck coefficient against doping and temperature", "of": {"carriers": "electrons"}, "method": {"name": "Boltzmann equation at a constant relaxation time, on r²SCAN's bands with spin–orbit coupling", "program": "The DFT code and BoltzTraP2 26.3.1", "known_error": "In our tests on 18 doped crystals with gaps under 1 eV in r²SCAN, it missed 76 measured coefficients by 24 μV/K in the median, and nine in ten by under 100."}, "notes": ["BoltzTraP2 interpolated the bands from 138 k-points that symmetry leaves distinct, and misses further points near the edges by about 1 meV.", "In an intermetallic compound of a transition metal, HSE06 can make the gap far too wide.", "The undoped values hang on the gap, and the coefficient above all on the assumption that electrons and holes have the same relaxation time. At 300 K they hold only for a perfect crystal, since a real one's defects can outnumber so few carriers.", "Each mass is that of one parabolic band with as many electrons and the same conductivity or Seebeck coefficient. Those are of the electrons alone, and count the undoped crystal's own among them.", "While one sign of carrier conducts, the coefficient depends on how the relaxation time changes with energy, and not on its length. The second set of values has scattering in proportion to the density of states, which in doped crystals missed measurements by more, nearly always falling short, and sometimes had the wrong sign.", "The highest power factor is sought among the dopings of 10¹⁷ to 10²¹ per cm³ that give the coefficient the carriers' own sign, and leave the Fermi level within 0.5 eV of the gap.", "Doping only moves the Fermi level in the static crystal's bands, which is crude at 10²¹ per cm³. Phonon drag and polarons are left out, and whether the crystal can be so doped or so heated isn't calculated.", "The remaining notes are on the crystal's structure and ground state.", "In an intermetallic compound, boride, carbide or silicide of a transition metal, the gap in r²SCAN can be too wide as well as too narrow."], "caution": "Some of these results are doubtful; see the notes after them.", "values": {"net_doping_per_cm3": [1e+18, 1e+19, 1e+20, 1e+21], "seebeck_coefficient_microvolt_per_K": {"300 K": [-549, -352, -166, -46], "600 K": [-352, -432, -247, -88], "900 K": [-108, -250, -291, -124]}, "seebeck_coefficient_with_scattering_by_density_of_states_microvolt_per_K": {"300 K": [-503, -306, -127, -25], "600 K": [-372, -386, -200, -53], "900 K": [-166, -263, -242, -80]}, "conductivity_over_relaxation_time_1e18_per_ohm_m_s": {"300 K": [0.047, 0.47, 4.7, 42], "600 K": [0.087, 0.46, 4.5, 41], "900 K": [0.71, 0.86, 4.4, 40]}, "undoped_seebeck_coefficient_microvolt_per_K": {"300 K": -228, "600 K": -126, "900 K": -87}, "undoped_seebeck_coefficient_with_scattering_by_density_of_states_microvolt_per_K": {"300 K": -312, "600 K": -199, "900 K": -150}, "undoped_conductivity_over_relaxation_time_1e18_per_ohm_m_s": {"300 K": 0.00014, "600 K": 0.069, "900 K": 0.7}, "undoped_carriers_of_each_sign_per_cm3": {"300 K": 1800000000000000.0, "600 K": 9.3e+17, "900 K": 9.7e+18}, "fermi_level_above_the_conduction_band_bottom_eV": {"300 K": [-0.1, -0.04, 0.04, 0.22], "600 K": [-0.23, -0.14, -0.01, 0.21], "900 K": [-0.25, -0.22, -0.07, 0.19]}, "conductivity_mass_in_electron_masses": {"300 K": [0.6, 0.6, 0.6, 0.67], "600 K": [0.62, 0.62, 0.63, 0.68], "900 K": [0.65, 0.65, 0.65, 0.7]}, "seebeck_mass_in_electron_masses": {"300 K": [1.5, 1.5, 1.5, 1.5], "600 K": [1.5, 1.5, 1.5, 1.6], "900 K": [1.5, 1.5, 1.5, 1.6]}, "highest_power_factor_over_relaxation_time_1e10_W_per_m_K2_s": {"300 K": 13, "600 K": 36, "900 K": 62}, "doping_at_that_power_factor_per_cm3": {"300 K": 2e+20, "600 K": 4e+20, "900 K": 8e+20}, "seebeck_coefficient_at_that_power_factor_microvolt_per_K": {"300 K": -136, "600 K": -138, "900 K": -142}, "gap_of_these_bands_eV": 0.53}, "structure": {"cell": {"a": 6.357}, "sites": [["Zr", "4a", 0, 0, 0], ["Pd", "4c", 0.25, 0.25, 0.25], ["Sn", "4b", 0.5, 0.5, 0.5]], "relaxed_in": "r²SCAN", "starting_structure": "a calculated one from the Materials Project"}, "ground_state": {"method": "r²SCAN", "program": "dft", "energy_above_hull_meV_per_atom": 0, "magnetic_order": "none"}, "notes_on_the_results": {"notes": ["The undoped crystal's own electrons and holes change the coefficient by 10 μV/K or more up to 10¹⁸ per cm³ at 600 K and up to 10¹⁹ at 900 K, and the second set's often at heavier doping and lower temperature too. Those values hang on the gap, and on giving electrons and holes the same relaxation time. HSE06 gives these bands a gap of 0.63 eV.", "The bands have a gap of 0.53 eV, against a gap of 0.56 eV without spin–orbit coupling.", "Within 0.3 eV of their bottom, the conduction bands have minima at X (3 valleys). Valleys with a barrier of under 15 meV between them count as one.", "The remaining notes are on the crystal's structure and ground state.", "Learned potentials relaxed some other structures of this formula and put them higher, and DFT didn't calculate them, so one may still be lower."]}, "run_times": {"this_property": ["r²SCAN+SOC single point with band energies, 3 runs (3 atoms, 7×7×7 k-mesh): from 17 s (bands at 35 k-points) to 27 s (bands at 87 k-points) on 4 vCPUs (Intel Xeon), summing to 67 s.", "BoltzTraP2, band interpolation and Boltzmann transport (3 atoms, 10 bands, 138 irreducible k-points): 10 s on 4 vCPUs (AMD EPYC).", "BoltzTraP2, band interpolation and search for valleys (3 atoms, 10 bands, 138 irreducible k-points): 5 s on 4 vCPUs (AMD EPYC).", "Together these used 5.5 vCPU-minutes."]}}